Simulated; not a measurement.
{"formula": "Ag2GeTeO6", "space_group": "R3", "property": "orbital make-up of the electronic states", "method": {"name": "r²SCAN, with Löwdin's projections of the states", "program": "our DFT code", "known_error": "In our tests on 61 crystals, our DFT code and VASP agreed within 0.05 eV on a centre and 1 point on a share nine times in ten, but another choice of orbitals often changes a share by 10 to 60% of itself, and typically moves a centre by 0.1 eV, or by 0.3 for an early metal's d and 0.7 for a metal's p."}, "notes": ["Our DFT code projects the states on free atoms' orbitals, made orthogonal by Löwdin's method, and our own script averages over energy, so counts and shares are approximate.", "A shell's centre is the mean energy of the middle 80% of its filled states, over all its element's atoms, and its marks are the means around their 10% and 90% points. Its count includes its share of the bonds, so a formally empty shell has one too.", "What a shell has below the lowest energy that is counted, as in the 2s bands of N, O and F, is left out, so its count can be short.", "Energies are from the valence-band top, and states are counted down to −12 eV, or −17 for Ge 4s and Te 5s. A shell may have gaps between its marks, so its centre is a mean and needn't be a level. Weight in a distant band can pull a mark far out, and the centre too.", "The shares of the highest filled and the lowest empty state are means over any states that are degenerate with them. Those within 0.3 eV can differ, since a flatter band nearby can outweigh that state.", "These states are calculated without spin–orbit coupling, which would split Te 5p.", "The remaining notes are on the crystal's structure and ground state.", "r²SCAN puts Cu's and Ag's filled d levels too high, so such a compound's gap is typically 0.8 to 1.5 eV too narrow, and can close."], "caution": "Some of these results are doubtful; see the notes after them.", "values": {"filled_shells": {"Ag 4d": {"electrons_per_atom": 9.9, "centre_eV": -1.49, "lower_mark_eV": -3.2, "upper_mark_eV": -0.4}, "Ge 4s": {"electrons_per_atom": 0.6, "centre_eV": -8.54, "lower_mark_eV": -11.1, "upper_mark_eV": -6.9}, "Ge 4p": {"electrons_per_atom": 0.9, "centre_eV": -5.54, "lower_mark_eV": -7.1, "upper_mark_eV": -3.3}, "Te 5s": {"electrons_per_atom": 0.8, "centre_eV": -10.61, "lower_mark_eV": -11.4, "upper_mark_eV": -7.9}, "Te 5p": {"electrons_per_atom": 1.3, "centre_eV": -6.3, "lower_mark_eV": -7.2, "upper_mark_eV": -3.8}, "O 2p": {"electrons_per_atom": 5.0, "centre_eV": -3.68, "lower_mark_eV": -7.1, "upper_mark_eV": -1.2}}, "shares_within_0.3_eV_of_the_valence_band_top_percent": {"Ag 4d": 60, "O 2p": 37, "the rest": 3}, "shares_within_0.3_eV_of_the_conduction_band_bottom_percent": {"O 2p": 14, "Te 5s": 11, "Ge 4s": 6, "Ag 4d": 2, "the rest": 66}, "shares_of_the_highest_filled_state_percent": {"Ag 4d": 60, "O 2p": 38, "the rest": 2}, "shares_of_the_lowest_empty_state_percent": {"Te 5s": 11, "O 2p": 10, "Ge 4s": 6, "Ag 4d": 2, "the rest": 71}}, "structure": {"cell": {"a": 5.115, "c": 17.043}, "sites": [["Ag", "3a", 0, 0, 0], ["Ag", "3a", 0, 0, 0.2862], ["Ge", "3a", 0, 0, 0.4788], ["Te", "3a", 0, 0, 0.8062], ["O", "9b", 0.0096, 0.3891, 0.0786], ["O", "9b", 0.0504, 0.7169, 0.5388]], "relaxed_in": "r²SCAN", "starting_structure": "a calculated one, made by putting other elements into a structure from the Materials Project or the Crystallography Open Database and relaxing it with the learned potential PET-OMat"}, "ground_state": {"method": "r²SCAN", "program": "our DFT code", "energy_above_hull_meV_per_atom": 0, "magnetic_order": "none"}, "notes_on_the_results": {"notes": ["The rest of the states lies in shells that aren't named, such as most elements' outer s, or in no orbital, as between the atoms. At the conduction-band bottom it is so large that the named shells are a poor description. Most metals' empty p shells aren't projected on, so their neighbours' counts and shares take in part of that weight."]}, "run_times": {"this_property": ["Our DFT code, r²SCAN single point with density of states (10 atoms, 7×7×7 k-mesh, 13×13×13 k-mesh for the density of states): 22 s on 16 vCPUs (AMD EPYC)."]}}